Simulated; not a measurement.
{"formula": "W2Fe5SiB2", "space_group": "P4/mbm", "property": "electric field gradients and quadrupole couplings", "method": {"name": "r²SCAN", "program": "dft", "known_error": "In our tests on 74 crystals, none a known magnet or with a U, 83 quadrupole couplings lay typically 10% from the measured ones, but small ones can be far off, and in four salts with nearly degenerate d orbitals Fe's Mössbauer splittings were mostly 1.6 to 3 times too large."}, "notes": ["The gradients are for atoms at rest. Vzz is the tensor's principal value of largest size. A coupling is the size of eQVzz/h, for the isotope's tabulated quadrupole moment Q (Stone, IAEA, INDC(NDS)-0833, 2021). A site's number counts its element's sites in the structure's order.", "Spin–orbit coupling is left out, which can move the gradients at and beside W. In our tests it moved some heavy elements' by next to nothing, and Bi's in Bi₂Se₃ by over half.", "We haven't compared a gradient at W with measurement, so the known error doesn't cover it.", "The gradients are those of the magnetic state, whose order, uneven filling of the orbitals or slight distortion can give a site a gradient or an asymmetry that the structure's symmetry forbids. Where it makes a site's atoms differ, the largest is given. An NQR line leaves out the hyperfine field of that order, which would split it.", "The remaining notes are on the crystal's structure and ground state.", "r²SCAN puts the magnetic metals Cr, Fe and Co too low in energy beside many of their compounds, so one that has been made can seem unstable, most of all where that element is among its competing phases.", "r²SCAN can give a metal moments that are too large, or that the real one lacks, and can choose the wrong order."], "caution": "Some of these results are doubtful; see the notes after them.", "structure": {"cell": {"a": 8.624, "c": 2.764}, "sites": [["W", "4g", 0.1781, 0.6781, 0], ["Fe", "2c", 0, 0.5, 0.5], ["Fe", "8j", 0.0627, 0.213, 0.5], ["Si", "2a", 0, 0, 0], ["B", "4g", 0.3769, 0.8769, 0]], "relaxed_in": "r²SCAN", "starting_structure": "a calculated one from the Alexandria database"}, "values": {"sites": {"W": {"Vzz_1e21_V_per_m2": -23.2, "asymmetry": 0.98}, "Fe1": {"Vzz_1e21_V_per_m2": 4.51, "asymmetry": 0.41}, "Fe2": {"Vzz_1e21_V_per_m2": -1.92, "asymmetry": 0.37}, "Si": {"Vzz_1e21_V_per_m2": 1.38, "asymmetry": 0.0}, "B": {"Vzz_1e21_V_per_m2": 0.1, "asymmetry": 0.97, "Vzz_axis": "at right angles to c", "isotope": "11B", "quadrupole_coupling_size_MHz": 0.101, "highest_NQR_line_MHz": 0.058}}}, "ground_state": {"method": "r²SCAN", "program": "dft", "energy_above_hull_meV_per_atom": 121, "magnetic_order": "antiferromagnetic"}, "notes_on_the_results": {"notes": ["By Löwdin's projections, B's p orbital along the axis of Vzz holds 0.97 electrons, and the two across it 0.94 each on average. These counts move charge from anions to cations, so they compare only between sites with like neighbours, and to about 0.03 electron. In our tests an imbalance of under 0.2 electron followed the gradient poorly.", "At W, Fe1, Fe2 and Si, a coarser mesh of k-points may change the gradient by up to a quarter, or by 0.04 × 10²¹ V/m² where it is small.", "Where the asymmetry is near 1, Vzz's sign and axis say little."]}, "run_times": {"this_property": ["r²SCAN single point with electric field gradients, 2 runs (40 atoms, spin-polarised): 2.8 min (128 k-points) and 2.8 min (250 k-points) on 16 vCPUs (AMD EPYC).", "r²SCAN single point (40 atoms, 250 k-points, spin-polarised): 4.1 min on 16 vCPUs (AMD EPYC).", "Together these used 2.6 vCPU-hours."]}}